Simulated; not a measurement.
{"formula": "BaAl(BO3)F2", "space_group": "P6_3/m", "property": "Seebeck coefficient against doping and temperature", "of": {"carriers": "electrons"}, "method": {"name": "Boltzmann equation at a constant relaxation time, on HSE06's bands with spin–orbit coupling, as our own script fitted them to its levels and r²SCAN's", "program": "The DFT code and BoltzTraP2 26.3.1", "known_error": "In our only tests with gaps over 1 eV in r²SCAN, on three oxides and TiCoSb, whose gaps reach 2.2 eV, it fell short of all 14 measured coefficients, typically by a third. Our checks add no k-points between the lines that a note describes, so a value can occasionally be off by several times what they show, above all where many bands cross near an edge, as in a supercell."}, "notes": ["Each mass is that of one parabolic band with as many electrons and the same conductivity or Seebeck coefficient.", "The values without an axis are for grains of all orientations side by side.", "While one sign of carrier conducts, the coefficient depends on how the relaxation time changes with energy, and not on its length. The second set of values has scattering in proportion to the density of states, which in doped crystals missed measurements by more, nearly always falling short, and sometimes had the wrong sign.", "Doping only moves the Fermi level in the static crystal's bands, which is crude at 10²¹ per cm³. Phonon drag and polarons are left out, and whether the crystal can be so doped or so heated isn't calculated.", "The remaining notes are on the crystal's structure and ground state.", "The gap in r²SCAN is typically 20 to 30% too narrow, by our tests."], "caution": "Some of these results are doubtful; see the notes after them.", "structure": {"cell": {"a": 4.887, "c": 9.372}, "sites": [["Ba", "2b", 0, 0, 0], ["Al", "2c", "1/3", "2/3", 0.25], ["B", "2d", "2/3", "1/3", 0.25], ["O", "6h", 0.3829, 0.0555, 0.25], ["F", "4f", "1/3", "2/3", 0.0538]], "relaxed_in": "r²SCAN", "starting_structure": "a calculated one from the Materials Project"}, "values": {"net_doping_per_cm3": [1e+18, 1e+19, 1e+20, 1e+21], "seebeck_coefficient_microvolt_per_K": {"300 K": [-391, -201, -61, null], "600 K": [-480, -285, -116, null], "900 K": [-543, -347, -172, -99]}, "seebeck_coefficient_with_scattering_by_density_of_states_microvolt_per_K": {"300 K": [-348, -162, -37, null], "600 K": [-433, -239, -74, null], "900 K": [-482, -286, -106, 37]}, "seebeck_coefficient_by_axis_microvolt_per_K": {"a": {"300 K": [-392, -202, -60, null], "600 K": [-480, -285, -116, null], "900 K": [-542, -346, -171, -97]}, "c": {"300 K": [-390, -201, -62, null], "600 K": [-481, -286, -118, null], "900 K": [-544, -348, -173, -104]}}, "conductivity_over_relaxation_time_1e18_per_ohm_m_s": {"300 K": [0.062, 0.62, 5.9, null], "600 K": [0.06, 0.6, 5.7, null], "900 K": [0.057, 0.57, 5.4, 36]}, "conductivity_over_relaxation_time_by_axis_1e18_per_ohm_m_s": {"a": {"300 K": [0.062, 0.62, 5.9, null], "600 K": [0.06, 0.6, 5.7, null], "900 K": [0.057, 0.57, 5.4, 36]}, "c": {"300 K": [0.062, 0.61, 5.9, null], "600 K": [0.06, 0.6, 5.8, null], "900 K": [0.057, 0.57, 5.5, 36]}}, "fermi_level_above_the_conduction_band_bottom_eV": {"300 K": [-0.05, 0.02, 0.17, null], "600 K": [-0.16, -0.03, 0.15, null], "900 K": [-0.29, -0.11, 0.12, 0.47]}, "conductivity_mass_in_electron_masses": {"300 K": [0.46, 0.46, 0.48, null], "600 K": [0.47, 0.47, 0.49, null], "900 K": [0.49, 0.5, 0.52, 0.78]}, "seebeck_mass_in_electron_masses": {"300 K": [0.45, 0.45, 0.44, null], "600 K": [0.45, 0.45, 0.47, null], "900 K": [0.49, 0.49, 0.54, 1.2]}, "highest_power_factor_over_relaxation_time_1e10_W_per_m_K2_s": {"300 K": 6.3, "600 K": 21, "900 K": 36}, "doping_at_that_power_factor_per_cm3": {"300 K": 8e+20, "600 K": 1e+21, "900 K": 1e+21}, "seebeck_coefficient_at_that_power_factor_microvolt_per_K": {"300 K": -42, "600 K": -74, "900 K": -99}, "with_a_coefficient_of_at_least_100_microvolt_per_K": {"highest_power_factor_over_relaxation_time_1e10_W_per_m_K2_s": {"300 K": 2.8, "600 K": 7.8, "900 K": 35}, "doping_at_that_power_factor_per_cm3": {"300 K": 2e+19, "600 K": 9e+19, "900 K": 1e+21}, "seebeck_coefficient_at_that_power_factor_microvolt_per_K": {"300 K": -137, "600 K": -121, "900 K": -100}}, "gap_of_these_bands_eV": 8.3}, "ground_state": {"method": "r²SCAN", "program": "dft", "energy_above_hull_meV_per_atom": 0, "magnetic_order": "none"}, "notes_on_the_results": {"notes": ["The bands are r²SCAN's, corrected by a fit to HSE06's own levels at 38 k-points. Near the edges the fit misses a point that is left out of it by about 3 meV, on average.", "The bands have a gap of 8.30 eV, against a gap of 7.21 eV in r²SCAN with spin–orbit coupling.", "Within 0.3 eV of their bottom, the conduction bands have minima at Γ (one valley).", "The sums count the calculated bands' states within 1.2 eV of the band edges, with BoltzTraP2's limit on the Fermi function's argument (fd._FD_XMAX) set to 60. For the second set, our script finds the mean squared velocity at each energy in bins of 0.005 meV, on up to eight randomly shifted k-meshes.", "BoltzTraP2 interpolated the bands from 270 k-points that symmetry leaves distinct, and misses further points near the edges by about 2 meV. The crystal's lattice planes lie up to 9.4 Å apart, so each k-point near a band edge was put on a line of 16 across the zone, at right angles to those planes. As a check, the sums were repeated with lines of half as many, and with a Fourier series that is smoother from one line to the next, each time with other random shifts. That changes the given tables of Seebeck coefficients and conductivities by 5% or less, with a coefficient's size taken as at least 86 μV/K and at most 500.", "A null Seebeck coefficient at one doping is where the Fermi level would lie over 0.5 eV beyond the gap, which wasn't calculated.", "The highest power factor is sought among the dopings of 10¹⁷ to 10²¹ per cm³ that give the coefficient the carriers' own sign, and leave the Fermi level within 0.5 eV of the gap. At 300, 600 and 900 K it is still rising at one of those limits. At 300, 600 and 900 K its coefficient is under 100 μV/K in size, so the carriers' own conduction of heat would leave a poor thermoelectric."]}, "run_times": {"this_property": ["r²SCAN+SOC single point with band energies, 5 runs (16 atoms, 75 k-points): from 7 s (bands at 3 k-points) to 29 s (bands at 92 k-points) on 16 vCPUs (AMD EPYC), summing to 76 s.", "Gaussian-process model of a hybrid's correction to the bands, 3 runs: 1 s each on 4 vCPUs (AMD EPYC), summing to 3 s.", "HSE06+SOC single point with band energies, 2 runs (16 atoms, 32 k-points, light settings): 79 s (bands at 18 k-points) and 96 s (bands at 12 k-points) on 16 vCPUs (AMD EPYC).", "r²SCAN+SOC single point with band energies, 2 runs (16 atoms, 75 k-points, bands at 94 k-points): 44 to 99 s each on 16 vCPUs (Intel Xeon).", "BoltzTraP2, band interpolation and Boltzmann transport, 3 runs (16 atoms, 14 bands): from 34 s (270 irreducible k-points) to 47 s (158 irreducible k-points) on 4 vCPUs (AMD EPYC), summing to 2.1 min.", "BoltzTraP2, band interpolation and search for valleys (16 atoms, 14 bands, 88 irreducible k-points): 3 s on 4 vCPUs (AMD EPYC).", "Together these used 1.9 vCPU-hours."]}}